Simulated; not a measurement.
{"formula": "CsAu", "space_group": "Cmcm", "property": "band gap", "method": {"name": "HSE06, without phonons or spin–orbit coupling, but for the values that name the coupling", "program": "dft", "known_error": "In our tests on 27 semiconductors to which it gave under 1 eV, HSE06 missed the measured gap by 0.2 eV on average."}, "notes": ["HSE06's band edges were sought on its k-mesh, at points where the ground state's bands lie at or near their edges, and where its own levels pointed to a narrower gap. So a place that symmetry doesn't fix is usually taken from those bands, and is only rough.", "The change that spin–orbit coupling makes to the gap is from HSE06 made self-consistent with it.", "Coordinates of k are in the reciprocal axes of the conventional cell."], "caution": "Some of these results are doubtful; see the notes after them.", "structure": {"cell": {"a": 5.053, "b": 12.71, "c": 4.998}, "sites": [["Cs", "4c", 0, 0.1411, 0.25], ["Au", "4c", 0, 0.4392, 0.25]], "relaxed_in": "r²SCAN", "starting_structure": "a calculated one from the Alexandria database"}, "values": {"band_gap_eV": 0.36, "gap_type": "indirect", "valence_top_at": "near k = (0.5, 0, 0)", "conduction_bottom_at": "near k = (0, 1, 0.33)", "least_direct_gap_eV": 0.43, "least_direct_gap_at": "near k = (0.44, 0, 0)", "band_gap_with_spin_orbit_eV": 0.35, "least_direct_gap_with_spin_orbit_eV": 0.47}, "measured": ["Measured on CsAu (Pm-3m): band gap 2.5 eV.", "Measured on CsAu (Pm-3m): optical gap 2.6 eV (optical absorption)."], "ground_state": {"method": "r²SCAN", "program": "dft", "energy_above_hull_meV_per_atom": 0, "band_gap_eV": 0.42, "band_gap_with_spin_orbit_eV": 0.42, "magnetic_order": "none"}, "notes_on_the_results": {"notes": ["In so narrow a gap the coupling may have inverted the bands, which this calculation doesn't check."]}, "run_times": {"this_property": ["HSE06 single point with band energies, 2 runs (4 atoms, bands at 3 k-points): 4 s (24 k-points) and 17 s (162 k-points) on 16 vCPUs (Intel Xeon).", "HSE06+SOC single point with band energies (4 atoms, 24 k-points, bands at 3 k-points): 26 s on 16 vCPUs (Intel Xeon).", "Together these used 13 vCPU-minutes."]}}